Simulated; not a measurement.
{"formula": "Sc4Co2Ru", "space_group": "R-3m", "property": "magnetic ground state among collinear orders", "method": {"name": "r²SCAN", "program": "dft", "known_error": "On metals of V to Ni other than oxides and halides in our tests, it told rightly whether a magnet has a net moment or is an antiferromagnet in 82 of 96, made strong magnets' net moments 14% too large on average, and gave moments to 13 of 22 that have no magnetic order. Its competing phases and elements may have used any of our builds. Put on one zero, their energies agreed within 0.13 meV per atom in nine of ten, but about one magnetic run in fifty ended in another state."}, "notes": ["The moments are spins alone, and a site's is that within a sphere whose radius is about 0.4 of its atom's shortest bond.", "A label such as Sc1 counts that element's sites, in the structure's order.", "r²SCAN puts the magnetic metals Cr, Fe and Co too low in energy beside many of their compounds, so one that has been made can seem unstable, most of all where that element is among its competing phases.", "Plain r²SCAN's moments in the antiferromagnetic metals that we tested were about right where the measured ones are large, but 1 to 2 μB too high where those are about 2 μB or less. Plain r²SCAN also gives moments, small or large, to many metals that have no magnetic order."], "caution": "Some of these results are doubtful; see the notes after them.", "values": {"magnetic_order": "antiferromagnetic", "kind_of_order_is_decided_in_this_method": false, "net_moment_μB_per_formula_unit": 0.0, "site_moments_μB": {"Sc1": [0.12, -0.12], "Sc2": [0.18, -0.18], "Co": [0.69, -0.69], "Ru": [0.13, -0.13]}, "list_of_orders": [{"order": "the ground state's order (spins opposed in none of the Co–Co pairs at 4.28 Å and all at 4.48 Å)", "energy_meV_per_magnetic_atom": -5.0}, {"order": "spins opposed in all of the Co–Co pairs at 4.28 Å and all at 4.48 Å (0.4 μB on Co)", "energy_meV_per_magnetic_atom": -0.8}, {"order": "no moments", "energy_meV_per_magnetic_atom": 0}]}, "structure": {"cell": {"a": 4.462, "c": 21.262}, "sites": [["Sc", "6c", 0, 0, 0.1263], ["Sc", "6c", 0, 0, 0.3782], ["Co", "6c", 0, 0, 0.2532], ["Ru", "3a", 0, 0, 0]], "relaxed_in": "r²SCAN", "starting_structure": "a calculated one from the Alexandria database"}, "ground_state": {"method": "r²SCAN", "program": "dft", "energy_above_hull_meV_per_atom": 169}, "notes_on_the_results": {"notes": ["By their coarse meshes of k-points, the list's energies can be several meV off.", "The magnetic order is undecided, since the lowest states are too close to rank with confidence. The values are for one of them. Spins are parallel out to 4.46 Å, and opposed in all of the Co–Co pairs at 4.49 Å and in none at 6.18 Å. The spins form (001) layers 3.4 to 3.7 Å apart, two up and two down. Only some starts reach its moments, and DFT often gives such a metal moments that the real one lacks, so this one's may not be real.", "This is the lowest state found from ten collinear starts. The list's distances and energies, per Co, are from rougher runs with fewer k-points, on the structure relaxed from parallel spins. With the two compared states relaxed and with the full k-points, this state lies 3.9 meV per Co below the state without moments."]}}